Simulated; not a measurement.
{"series": "interstitial O beside site 7 in a stack of amorphous HfO₂ on monolayer MoS₂, and in stacks of the same bonding, by the sheet's metal", "what_changes": "the sheet's metal", "about": "These values are gathered from the members' own records, and the series may have further members that aren't given here. A pair of members is compared in the methods that have both. The methods disagree on it if two put it in opposite orders, each by more than any stated margin, and it's otherwise too close to tell if one is within that margin. Signs are counted likewise. A percentage is null where the mean size is within the margin. Agreement between methods doesn't show that they're right.", "quantities": [{"quantity": "the formation energy of charge −1, in eV, with atoms exchanged with their elements and the Fermi level at the valence edge that each member names", "methods_and_checks": ["Plane-wave PAW DFT, with waves that fade out about a cutoff of 510 eV and end at 561, the one k-point (¼, ¼, ¼) and 0.01 eV of Gaussian smearing. The meta-GGA r²SCAN and the screened hybrid HSE06 each relaxed all the atoms, at a fixed lattice. In this stack r²SCAN has rVV10 and HSE06 has D3(BJ), and the others have no dispersion. In the model that corrects for periodic images, the sheet has its bulk crystal's permittivities over one layer's spacing, and a further 0.6 Å of vacuum, with smoothed edges, parts it from the insulator on each side. That width was fitted to the far atoms' potentials in 58 charged states of such stacks with glasses, and in five with h-BN. Each cell is a periodic stack of 200 to 350 atoms or so, and a charge's images are corrected for in a model of layered dielectrics. Each charge has the lowest form that a search found near that site with the charge kept at the defect. Where a level lies outside the stack's gap, one of its charges is only metastable, and may lie several eV over a form that gives its carrier to the bands. A layer's band edges are calculated apart, in the same functional on a k-mesh, and lined up by the potential at its inner atoms. They are the bulk material's, and lack a thin layer's confinement, though a monolayer's are those of the lone sheet. A crystal's have r²SCAN's shift from spin–orbit coupling, which nothing else has, and a glass's lie in the tails of its bands. Against 10 measured levels of dangling bonds at Si and SiC under SiO₂, HSE06 was 0.58 eV off on average (28% of the gap). That failed our check, as it did no better between like cases than predicting no change. On Si its +1/0 levels were on average 0.31 eV too low (28%), and its 0/−1 levels 0.13 eV too high (12%). On SiC those of a C adatom over a second-layer C, which may not be the measured centre, were 2.01 eV too high (62%). Against 46 measured levels of main-group defects in bulk crystals, placed in the middle of such stacks' channels, HSE06 gave a value for 43, and was 0.13 eV off on average (7% of the gap). That missed our marks, but beat predicting no change between like cases. Against 24 measured levels of transition metals placed likewise, HSE06 was 0.18 eV off on average (13% of the gap). That passed our check. Against 9 measured levels in insulators, which are less surely assigned, HSE06 gave a value for 7, and was 0.54 eV off on average (8% of the insulator's calculated gap), mostly too low. That missed our marks, but beat predicting no change between like cases. Against 36 measured valence offsets at insulators, HSE06 was 0.73 eV off on average (36% of their size), mostly too low. That missed our marks, but beat predicting no change between like cases. HSE06's isotropic hyperfine couplings were a median of 22% from 9 measured ones. That missed our marks, but beat predicting no change between like cases."], "members": [{"member": "Mo: interstitial O, 0.0 Å into the amorphous HfO₂ from interface 1, monolayer MoS₂ under amorphous HfO₂ (started beside S7), from the valence edge of monolayer MoS₂", "note": "In HSE06's charge −2 one of the stack's own H atoms has left its bond (O155–H191), which makes another defect. Its energy and levels include that reaction.", "HSE06": 1.2, "r²SCAN": 0.78}, {"member": "W: interstitial O, 0.2 Å into the amorphous HfO₂ from interface 1, monolayer WS₂ under amorphous HfO₂ (started beside S7), from the valence edge of monolayer WS₂", "note": "In HSE06's charge −2 one of the stack's own H atoms has left its bond (O155–H191), which makes another defect. Its energy and levels include that reaction.", "HSE06": 1.26, "HISS": 1.53, "r²SCAN": 0.77}], "agreement": {"margin": 0.05, "all methods": {"on_each_member's_sign": {"agree": 2, "disagree": 0}, "on_each_pair's_order": {"agree": 0, "disagree": 0, "too_close_to_tell": 1}}, "r²SCAN against HSE06": {"on_each_member's_sign": {"agree": 2, "disagree": 0}, "on_each_pair's_order": {"agree": 0, "disagree": 0, "too_close_to_tell": 1}, "mean_difference": -0.455, "mean_absolute_difference_as_percent_of_the_mean_size": 37.0, "mean_absolute_difference_in_changes_between_members_as_percent_of_their_mean_size": 116.7}}}, {"quantity": "the formation energy of charge 0, in eV, with atoms exchanged with their elements", "methods_and_checks": ["Plane-wave PAW DFT, with waves that fade out about a cutoff of 510 eV and end at 561, the one k-point (¼, ¼, ¼) and 0.01 eV of Gaussian smearing. The meta-GGA r²SCAN and the screened hybrid HSE06 each relaxed all the atoms, at a fixed lattice. In this stack r²SCAN has rVV10 and HSE06 has D3(BJ), and the others have no dispersion. In the model that corrects for periodic images, the sheet has its bulk crystal's permittivities over one layer's spacing, and a further 0.6 Å of vacuum, with smoothed edges, parts it from the insulator on each side. That width was fitted to the far atoms' potentials in 58 charged states of such stacks with glasses, and in five with h-BN. Each cell is a periodic stack of 200 to 350 atoms or so, and a charge's images are corrected for in a model of layered dielectrics. Each charge has the lowest form that a search found near that site with the charge kept at the defect. Where a level lies outside the stack's gap, one of its charges is only metastable, and may lie several eV over a form that gives its carrier to the bands. A layer's band edges are calculated apart, in the same functional on a k-mesh, and lined up by the potential at its inner atoms. They are the bulk material's, and lack a thin layer's confinement, though a monolayer's are those of the lone sheet. A crystal's have r²SCAN's shift from spin–orbit coupling, which nothing else has, and a glass's lie in the tails of its bands. Against 10 measured levels of dangling bonds at Si and SiC under SiO₂, HSE06 was 0.58 eV off on average (28% of the gap). That failed our check, as it did no better between like cases than predicting no change. On Si its +1/0 levels were on average 0.31 eV too low (28%), and its 0/−1 levels 0.13 eV too high (12%). On SiC those of a C adatom over a second-layer C, which may not be the measured centre, were 2.01 eV too high (62%). Against 46 measured levels of main-group defects in bulk crystals, placed in the middle of such stacks' channels, HSE06 gave a value for 43, and was 0.13 eV off on average (7% of the gap). That missed our marks, but beat predicting no change between like cases. Against 24 measured levels of transition metals placed likewise, HSE06 was 0.18 eV off on average (13% of the gap). That passed our check. Against 9 measured levels in insulators, which are less surely assigned, HSE06 gave a value for 7, and was 0.54 eV off on average (8% of the insulator's calculated gap), mostly too low. That missed our marks, but beat predicting no change between like cases. Against 36 measured valence offsets at insulators, HSE06 was 0.73 eV off on average (36% of their size), mostly too low. That missed our marks, but beat predicting no change between like cases. HSE06's isotropic hyperfine couplings were a median of 22% from 9 measured ones. That missed our marks, but beat predicting no change between like cases."], "members": [{"member": "Mo: interstitial O, 0.1 Å into the monolayer MoS₂ from interface 1, monolayer MoS₂ under amorphous HfO₂ (started beside S7), from the valence edge of monolayer MoS₂", "note": "In HSE06's charge −2 one of the stack's own H atoms has left its bond (O155–H191), which makes another defect. Its energy and levels include that reaction.", "HSE06": -0.83, "HISS": -0.65, "r²SCAN": -0.93}, {"member": "W: interstitial O, 0.1 Å into the monolayer WS₂ from interface 1, monolayer WS₂ under amorphous HfO₂ (started beside S7), from the valence edge of monolayer WS₂", "note": "In HSE06's charge −2 one of the stack's own H atoms has left its bond (O155–H191), which makes another defect. Its energy and levels include that reaction.", "HSE06": -0.7, "HISS": -0.52, "r²SCAN": -0.81}], "agreement": {"margin": 0.05, "all methods": {"on_each_member's_sign": {"agree": 2, "disagree": 0}, "on_each_pair's_order": {"agree": 1, "disagree": 0}}, "HISS against HSE06": {"on_each_member's_sign": {"agree": 2, "disagree": 0}, "on_each_pair's_order": {"agree": 1, "disagree": 0}, "mean_difference": 0.18, "mean_absolute_difference_as_percent_of_the_mean_size": 23.5, "mean_absolute_difference_in_changes_between_members_as_percent_of_their_mean_size": 0.0}, "r²SCAN against HSE06": {"on_each_member's_sign": {"agree": 2, "disagree": 0}, "on_each_pair's_order": {"agree": 1, "disagree": 0}, "mean_difference": -0.105, "mean_absolute_difference_as_percent_of_the_mean_size": 13.7, "mean_absolute_difference_in_changes_between_members_as_percent_of_their_mean_size": 7.7}}}, {"quantity": "the formation energy of charge −2, in eV, with atoms exchanged with their elements and the Fermi level at the valence edge that each member names", "methods_and_checks": ["Plane-wave PAW DFT, with waves that fade out about a cutoff of 510 eV and end at 561, the one k-point (¼, ¼, ¼) and 0.01 eV of Gaussian smearing. The meta-GGA r²SCAN and the screened hybrid HSE06 each relaxed all the atoms, at a fixed lattice. In this stack r²SCAN has rVV10 and HSE06 has D3(BJ), and the others have no dispersion. In the model that corrects for periodic images, the sheet has its bulk crystal's permittivities over one layer's spacing, and a further 0.6 Å of vacuum, with smoothed edges, parts it from the insulator on each side. That width was fitted to the far atoms' potentials in 58 charged states of such stacks with glasses, and in five with h-BN. Each cell is a periodic stack of 200 to 350 atoms or so, and a charge's images are corrected for in a model of layered dielectrics. Each charge has the lowest form that a search found near that site with the charge kept at the defect. Where a level lies outside the stack's gap, one of its charges is only metastable, and may lie several eV over a form that gives its carrier to the bands. A layer's band edges are calculated apart, in the same functional on a k-mesh, and lined up by the potential at its inner atoms. They are the bulk material's, and lack a thin layer's confinement, though a monolayer's are those of the lone sheet. A crystal's have r²SCAN's shift from spin–orbit coupling, which nothing else has, and a glass's lie in the tails of its bands. Against 10 measured levels of dangling bonds at Si and SiC under SiO₂, HSE06 was 0.58 eV off on average (28% of the gap). That failed our check, as it did no better between like cases than predicting no change. On Si its +1/0 levels were on average 0.31 eV too low (28%), and its 0/−1 levels 0.13 eV too high (12%). On SiC those of a C adatom over a second-layer C, which may not be the measured centre, were 2.01 eV too high (62%). Against 46 measured levels of main-group defects in bulk crystals, placed in the middle of such stacks' channels, HSE06 gave a value for 43, and was 0.13 eV off on average (7% of the gap). That missed our marks, but beat predicting no change between like cases. Against 24 measured levels of transition metals placed likewise, HSE06 was 0.18 eV off on average (13% of the gap). That passed our check. Against 9 measured levels in insulators, which are less surely assigned, HSE06 gave a value for 7, and was 0.54 eV off on average (8% of the insulator's calculated gap), mostly too low. That missed our marks, but beat predicting no change between like cases. Against 36 measured valence offsets at insulators, HSE06 was 0.73 eV off on average (36% of their size), mostly too low. That missed our marks, but beat predicting no change between like cases. HSE06's isotropic hyperfine couplings were a median of 22% from 9 measured ones. That missed our marks, but beat predicting no change between like cases."], "members": [{"member": "Mo: interstitial O, 0.8 Å into the amorphous HfO₂ from interface 1, monolayer MoS₂ under amorphous HfO₂ (started beside S7), from the valence edge of monolayer MoS₂", "note": "In HSE06's charge −2 one of the stack's own H atoms has left its bond (O155–H191), which makes another defect. Its energy and levels include that reaction.", "HSE06": 2.29, "HISS": 2.66, "r²SCAN": 1.36}, {"member": "W: interstitial O, 0.9 Å into the amorphous HfO₂ from interface 1, monolayer WS₂ under amorphous HfO₂ (started beside S7), from the valence edge of monolayer WS₂", "note": "In HSE06's charge −2 one of the stack's own H atoms has left its bond (O155–H191), which makes another defect. Its energy and levels include that reaction.", "HSE06": 1.43, "HISS": 1.78, "r²SCAN": 0.65}], "agreement": {"margin": 0.05, "all methods": {"on_each_member's_sign": {"agree": 2, "disagree": 0}, "on_each_pair's_order": {"agree": 1, "disagree": 0}}, "HISS against HSE06": {"on_each_member's_sign": {"agree": 2, "disagree": 0}, "on_each_pair's_order": {"agree": 1, "disagree": 0}, "mean_difference": 0.36, "mean_absolute_difference_as_percent_of_the_mean_size": 19.4, "mean_absolute_difference_in_changes_between_members_as_percent_of_their_mean_size": 2.3}, "r²SCAN against HSE06": {"on_each_member's_sign": {"agree": 2, "disagree": 0}, "on_each_pair's_order": {"agree": 1, "disagree": 0}, "mean_difference": -0.855, "mean_absolute_difference_as_percent_of_the_mean_size": 46.0, "mean_absolute_difference_in_changes_between_members_as_percent_of_their_mean_size": 17.4}}}, {"quantity": "the level 0/−1, in eV over the valence edge that each member names", "methods_and_checks": ["Plane-wave PAW DFT, with waves that fade out about a cutoff of 510 eV and end at 561, the one k-point (¼, ¼, ¼) and 0.01 eV of Gaussian smearing. The meta-GGA r²SCAN and the screened hybrid HSE06 each relaxed all the atoms, at a fixed lattice. In this stack r²SCAN has rVV10 and HSE06 has D3(BJ), and the others have no dispersion. In the model that corrects for periodic images, the sheet has its bulk crystal's permittivities over one layer's spacing, and a further 0.6 Å of vacuum, with smoothed edges, parts it from the insulator on each side. That width was fitted to the far atoms' potentials in 58 charged states of such stacks with glasses, and in five with h-BN. Each cell is a periodic stack of 200 to 350 atoms or so, and a charge's images are corrected for in a model of layered dielectrics. Each charge has the lowest form that a search found near that site with the charge kept at the defect. Where a level lies outside the stack's gap, one of its charges is only metastable, and may lie several eV over a form that gives its carrier to the bands. A layer's band edges are calculated apart, in the same functional on a k-mesh, and lined up by the potential at its inner atoms. They are the bulk material's, and lack a thin layer's confinement, though a monolayer's are those of the lone sheet. A crystal's have r²SCAN's shift from spin–orbit coupling, which nothing else has, and a glass's lie in the tails of its bands. Against 10 measured levels of dangling bonds at Si and SiC under SiO₂, HSE06 was 0.58 eV off on average (28% of the gap). That failed our check, as it did no better between like cases than predicting no change. On Si its +1/0 levels were on average 0.31 eV too low (28%), and its 0/−1 levels 0.13 eV too high (12%). On SiC those of a C adatom over a second-layer C, which may not be the measured centre, were 2.01 eV too high (62%). Against 46 measured levels of main-group defects in bulk crystals, placed in the middle of such stacks' channels, HSE06 gave a value for 43, and was 0.13 eV off on average (7% of the gap). That missed our marks, but beat predicting no change between like cases. Against 24 measured levels of transition metals placed likewise, HSE06 was 0.18 eV off on average (13% of the gap). That passed our check. Against 9 measured levels in insulators, which are less surely assigned, HSE06 gave a value for 7, and was 0.54 eV off on average (8% of the insulator's calculated gap), mostly too low. That missed our marks, but beat predicting no change between like cases. Against 36 measured valence offsets at insulators, HSE06 was 0.73 eV off on average (36% of their size), mostly too low. That missed our marks, but beat predicting no change between like cases. HSE06's isotropic hyperfine couplings were a median of 22% from 9 measured ones. That missed our marks, but beat predicting no change between like cases."], "members": [{"member": "Mo: interstitial O, in charge 0, 0.1 Å into the monolayer MoS₂ from interface 1, monolayer MoS₂ under amorphous HfO₂; in charge −1, 0.0 Å into the amorphous HfO₂ from interface 1, monolayer MoS₂ under amorphous HfO₂ (started beside S7), from the valence edge of monolayer MoS₂", "note": "In HSE06 these two charges are never the lowest together. In HSE06's charge −2 one of the stack's own H atoms has left its bond (O155–H191), which makes another defect. Its energy and levels include that reaction.", "HSE06": 2.02, "TASK": 1.95, "r²SCAN": 1.71}, {"member": "W: interstitial O, in charge 0, 0.1 Å into the monolayer WS₂ from interface 1, monolayer WS₂ under amorphous HfO₂; in charge −1, 0.2 Å into the amorphous HfO₂ from interface 1, monolayer WS₂ under amorphous HfO₂ (started beside S7), from the valence edge of monolayer WS₂", "note": "In HSE06 these two charges are never the lowest together. In HSE06's charge −2 one of the stack's own H atoms has left its bond (O155–H191), which makes another defect. Its energy and levels include that reaction.", "HSE06": 1.96, "HISS": 2.04, "TASK": 1.95, "r²SCAN": 1.58}], "agreement": {"margin": 0.05, "TASK against HSE06": {"on_each_member's_sign": {"agree": 2, "disagree": 0}, "on_each_pair's_order": {"agree": 0, "disagree": 0, "too_close_to_tell": 1}, "mean_difference": -0.04, "mean_absolute_difference_as_percent_of_the_mean_size": 2.0, "mean_absolute_difference_in_changes_between_members_as_percent_of_their_mean_size": 100.0}, "r²SCAN against HSE06": {"on_each_member's_sign": {"agree": 2, "disagree": 0}, "on_each_pair's_order": {"agree": 1, "disagree": 0}, "mean_difference": -0.345, "mean_absolute_difference_as_percent_of_the_mean_size": 17.3, "mean_absolute_difference_in_changes_between_members_as_percent_of_their_mean_size": 116.7}}}, {"quantity": "the level 0/−2, in eV over the valence edge that each member names", "methods_and_checks": ["Plane-wave PAW DFT, with waves that fade out about a cutoff of 510 eV and end at 561, the one k-point (¼, ¼, ¼) and 0.01 eV of Gaussian smearing. The meta-GGA r²SCAN and the screened hybrid HSE06 each relaxed all the atoms, at a fixed lattice. In this stack r²SCAN has rVV10 and HSE06 has D3(BJ), and the others have no dispersion. In the model that corrects for periodic images, the sheet has its bulk crystal's permittivities over one layer's spacing, and a further 0.6 Å of vacuum, with smoothed edges, parts it from the insulator on each side. That width was fitted to the far atoms' potentials in 58 charged states of such stacks with glasses, and in five with h-BN. Each cell is a periodic stack of 200 to 350 atoms or so, and a charge's images are corrected for in a model of layered dielectrics. Each charge has the lowest form that a search found near that site with the charge kept at the defect. Where a level lies outside the stack's gap, one of its charges is only metastable, and may lie several eV over a form that gives its carrier to the bands. A layer's band edges are calculated apart, in the same functional on a k-mesh, and lined up by the potential at its inner atoms. They are the bulk material's, and lack a thin layer's confinement, though a monolayer's are those of the lone sheet. A crystal's have r²SCAN's shift from spin–orbit coupling, which nothing else has, and a glass's lie in the tails of its bands. Against 10 measured levels of dangling bonds at Si and SiC under SiO₂, HSE06 was 0.58 eV off on average (28% of the gap). That failed our check, as it did no better between like cases than predicting no change. On Si its +1/0 levels were on average 0.31 eV too low (28%), and its 0/−1 levels 0.13 eV too high (12%). On SiC those of a C adatom over a second-layer C, which may not be the measured centre, were 2.01 eV too high (62%). Against 46 measured levels of main-group defects in bulk crystals, placed in the middle of such stacks' channels, HSE06 gave a value for 43, and was 0.13 eV off on average (7% of the gap). That missed our marks, but beat predicting no change between like cases. Against 24 measured levels of transition metals placed likewise, HSE06 was 0.18 eV off on average (13% of the gap). That passed our check. Against 9 measured levels in insulators, which are less surely assigned, HSE06 gave a value for 7, and was 0.54 eV off on average (8% of the insulator's calculated gap), mostly too low. That missed our marks, but beat predicting no change between like cases. Against 36 measured valence offsets at insulators, HSE06 was 0.73 eV off on average (36% of their size), mostly too low. That missed our marks, but beat predicting no change between like cases. HSE06's isotropic hyperfine couplings were a median of 22% from 9 measured ones. That missed our marks, but beat predicting no change between like cases."], "members": [{"member": "Mo: interstitial O, in charge 0, 0.1 Å into the monolayer MoS₂ from interface 1, monolayer MoS₂ under amorphous HfO₂; in charge −2, 0.8 Å into the amorphous HfO₂ from interface 1, monolayer MoS₂ under amorphous HfO₂ (started beside S7), from the valence edge of monolayer MoS₂", "note": "In HSE06's charge −2 one of the stack's own H atoms has left its bond (O155–H191), which makes another defect. Its energy and levels include that reaction.", "HSE06": 1.56, "HISS": 1.66, "TASK": 1.46, "r²SCAN": 1.15}, {"member": "W: interstitial O, in charge 0, 0.1 Å into the monolayer WS₂ from interface 1, monolayer WS₂ under amorphous HfO₂; in charge −2, 0.9 Å into the amorphous HfO₂ from interface 1, monolayer WS₂ under amorphous HfO₂ (started beside S7), from the valence edge of monolayer WS₂", "note": "In HSE06's charge −2 one of the stack's own H atoms has left its bond (O155–H191), which makes another defect. Its energy and levels include that reaction.", "HSE06": 1.07, "HISS": 1.15, "TASK": 1.05, "r²SCAN": 0.73}], "agreement": {"margin": 0.05, "HISS against HSE06": {"on_each_member's_sign": {"agree": 2, "disagree": 0}, "on_each_pair's_order": {"agree": 1, "disagree": 0}, "mean_difference": 0.09, "mean_absolute_difference_as_percent_of_the_mean_size": 6.8, "mean_absolute_difference_in_changes_between_members_as_percent_of_their_mean_size": 4.1}, "TASK against HSE06": {"on_each_member's_sign": {"agree": 2, "disagree": 0}, "on_each_pair's_order": {"agree": 1, "disagree": 0}, "mean_difference": -0.06, "mean_absolute_difference_as_percent_of_the_mean_size": 4.6, "mean_absolute_difference_in_changes_between_members_as_percent_of_their_mean_size": 16.3}, "r²SCAN against HSE06": {"on_each_member's_sign": {"agree": 2, "disagree": 0}, "on_each_pair's_order": {"agree": 1, "disagree": 0}, "mean_difference": -0.375, "mean_absolute_difference_as_percent_of_the_mean_size": 28.5, "mean_absolute_difference_in_changes_between_members_as_percent_of_their_mean_size": 14.3}}}, {"quantity": "the level −1/−2, in eV over the valence edge that each member names", "methods_and_checks": ["Plane-wave PAW DFT, with waves that fade out about a cutoff of 510 eV and end at 561, the one k-point (¼, ¼, ¼) and 0.01 eV of Gaussian smearing. The meta-GGA r²SCAN and the screened hybrid HSE06 each relaxed all the atoms, at a fixed lattice. In this stack r²SCAN has rVV10 and HSE06 has D3(BJ), and the others have no dispersion. In the model that corrects for periodic images, the sheet has its bulk crystal's permittivities over one layer's spacing, and a further 0.6 Å of vacuum, with smoothed edges, parts it from the insulator on each side. That width was fitted to the far atoms' potentials in 58 charged states of such stacks with glasses, and in five with h-BN. Each cell is a periodic stack of 200 to 350 atoms or so, and a charge's images are corrected for in a model of layered dielectrics. Each charge has the lowest form that a search found near that site with the charge kept at the defect. Where a level lies outside the stack's gap, one of its charges is only metastable, and may lie several eV over a form that gives its carrier to the bands. A layer's band edges are calculated apart, in the same functional on a k-mesh, and lined up by the potential at its inner atoms. They are the bulk material's, and lack a thin layer's confinement, though a monolayer's are those of the lone sheet. A crystal's have r²SCAN's shift from spin–orbit coupling, which nothing else has, and a glass's lie in the tails of its bands. Against 10 measured levels of dangling bonds at Si and SiC under SiO₂, HSE06 was 0.58 eV off on average (28% of the gap). That failed our check, as it did no better between like cases than predicting no change. On Si its +1/0 levels were on average 0.31 eV too low (28%), and its 0/−1 levels 0.13 eV too high (12%). On SiC those of a C adatom over a second-layer C, which may not be the measured centre, were 2.01 eV too high (62%). Against 46 measured levels of main-group defects in bulk crystals, placed in the middle of such stacks' channels, HSE06 gave a value for 43, and was 0.13 eV off on average (7% of the gap). That missed our marks, but beat predicting no change between like cases. Against 24 measured levels of transition metals placed likewise, HSE06 was 0.18 eV off on average (13% of the gap). That passed our check. Against 9 measured levels in insulators, which are less surely assigned, HSE06 gave a value for 7, and was 0.54 eV off on average (8% of the insulator's calculated gap), mostly too low. That missed our marks, but beat predicting no change between like cases. Against 36 measured valence offsets at insulators, HSE06 was 0.73 eV off on average (36% of their size), mostly too low. That missed our marks, but beat predicting no change between like cases. HSE06's isotropic hyperfine couplings were a median of 22% from 9 measured ones. That missed our marks, but beat predicting no change between like cases."], "members": [{"member": "Mo: interstitial O, in charge −1, 0.0 Å into the amorphous HfO₂ from interface 1, monolayer MoS₂ under amorphous HfO₂; in charge −2, 0.8 Å into the amorphous HfO₂ from interface 1, monolayer MoS₂ under amorphous HfO₂ (started beside S7), from the valence edge of monolayer MoS₂", "note": "In HSE06 these two charges are never the lowest together. In HSE06's charge −2 one of the stack's own H atoms has left its bond (O155–H191), which makes another defect. Its energy and levels include that reaction.", "HSE06": 1.09, "TASK": 0.97, "r²SCAN": 0.58}, {"member": "W: interstitial O, in charge −1, 0.2 Å into the amorphous HfO₂ from interface 1, monolayer WS₂ under amorphous HfO₂; in charge −2, 0.9 Å into the amorphous HfO₂ from interface 1, monolayer WS₂ under amorphous HfO₂ (started beside S7), from the valence edge of monolayer WS₂", "note": "In HSE06 these two charges are never the lowest together. In HSE06's charge −2 one of the stack's own H atoms has left its bond (O155–H191), which makes another defect. Its energy and levels include that reaction.", "HSE06": 0.18, "HISS": 0.25, "TASK": 0.15, "r²SCAN": -0.12}], "agreement": {"margin": 0.05, "TASK against HSE06": {"on_each_member's_sign": {"agree": 2, "disagree": 0}, "on_each_pair's_order": {"agree": 1, "disagree": 0}, "mean_difference": -0.075, "mean_absolute_difference_as_percent_of_the_mean_size": 11.8, "mean_absolute_difference_in_changes_between_members_as_percent_of_their_mean_size": 9.9}, "r²SCAN against HSE06": {"on_each_member's_sign": {"agree": 1, "disagree": 1}, "on_each_pair's_order": {"agree": 1, "disagree": 0}, "mean_difference": -0.405, "mean_absolute_difference_as_percent_of_the_mean_size": 63.8, "mean_absolute_difference_in_changes_between_members_as_percent_of_their_mean_size": 23.1}}}]}